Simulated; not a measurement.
{"material": "GaN with Sr on 16.7% of the cation sites and Hf on 16.7% of the cation sites, stress-free", "series": ["GaN with 8 X on cation sites and 8 Hf on cation sites, in a cell of 48 formula units, stress-free: the element X changes", "GaN with 8 Sr on cation sites and 8 X on cation sites, in a cell of 48 formula units, stress-free: the element X changes", "GaN with n Sr on cation sites and n Hf on cation sites, in a cell of 48 formula units, stress-free: the number n changes"], "method": "Plane-wave PAW DFT in our DFT code, with static nuclei, in a neutral periodic cell of 48 formula units, Ga32Sr8Hf8N48. Structures were searched with the learned potential PET-MAD, which also proposed the steps, and relaxed on r²SCAN+rVV10's forces at the k-point (¼, ¼, ¼). Values in r²SCAN, PBEsol and LDA are each relaxed again in that functional, on its own lattice, and HSE06's are single points on the r²SCAN+rVV10 structures. Energies, gaps and charges are taken on four k-points that include Γ, after a search for lower electronic states, which also tries spin in the main method, and in the others if the gap is narrow. A gap is between the last filled and the first empty level there, a defect's included. The smooth cutoff is centred at 570 eV, or 510 eV in HSE06. The cell's size and c/a are free, and it keeps its hexagonal or cubic shape. The cations are in one fixed quasi-random arrangement. Coordinations are Hoppe's effective ones, with their weighted bond lengths. Rock salt and zinc blende have a quasi-random arrangement of their own. Two cells' levels are lined up by the mean electrostatic potential at their N atoms. There is no vibrational, surface or interface energy.", "known_errors": ["The checks against measurements give mean differences, for r²SCAN+rVV10 unless another method is named. Our marks were set beforehand. A value's is in brackets, and changes between compositions or stresses have to be within 50% of their size, with 80% going the right way.", "The lattice constant a, against AlScN and GaScN films: 0.8% off on 13 values (mark 1%); the changes are 31% off; 9 of 9 go the right way. This met our marks.", "The ratio c/a, against AlScN, AlBN, GaScN and ZnMgO films: 0.9% off on 20 values (mark 1.5%); the changes are 33% off; 12 of 12 go the right way. This met our marks.", "The HSE06 gap, against AlScN, AlBN, AlYN and ZnMgO films: 12% off on 13 values (mark 10%); the changes are 39% off; 7 of 8 go the right way. This missed our marks.", "The dopant's share past which rock salt is lower than wurtzite, against where it first appears in films: 33% off on 4 values (mark 25%). This missed our marks. It's 49% against 35 to 40% in AlScN, 37% against 58% in ZnMgO, and 19% against 30% in AlCrN.", "Other dopants weren't checked, nor the effects of vacancies or strain.", "VASP's r²SCAN+rVV10 differs by 1% on 7 energies (of 339 meV per formula unit on average).", "In undoped crystals, on 33 energies (of 350 meV per formula unit on average), the differences from the RPA are 3% for r²SCAN+rVV10, 5% for r²SCAN, 9% for PBEsol, 6% for LDA and 4% for HSE06.", "A doped cell's stress-free phases are searched twice, the second time harder. So a lower form may remain.", "Another quasi-random arrangement of the dopants changed 36 energies between phases by 5% on average, and 27 meV per formula unit at most."], "phases": {"wurtzite": {"search": "PET-MAD relaxed 27 starts, of which 0 kept this phase, and r²SCAN+rVV10 refined 2.", "not_found": "In r²SCAN+rVV10 it had 1 of its 24 columns turn over. It ended with a mean buckling of 0.61 Å, 0 columns flat, and its atoms 0.23 Å rms sideways from their sites. That end lies at -46.5 meV per formula unit from the zinc blende phase."}, "rock salt": {"search": "PET-MAD relaxed 27 starts, of which 0 kept this phase, and r²SCAN+rVV10 refined 2.", "not_found": "In r²SCAN+rVV10 it distorted past our own limit of 0.40 Å rms. It ended 0.64 Å rms from that lattice's sites. That end lies at +234.0 meV per formula unit from the zinc blende phase."}, "zinc blende": {"search": "PET-MAD relaxed 51 starts, of which 51 kept this phase, and r²SCAN+rVV10 refined 2.", "r²SCAN+rVV10": {"a_A": 4.729, "volume_per_cation_site_A3": 26.44, "by_element": {"Ga": {"coordination": 3.9, "bond_A": 1.967, "bader_charge_e": 1.6}, "Hf": {"coordination": 4.1, "bond_A": 2.059, "bader_charge_e": 2.29}, "Sr": {"coordination": 4.0, "bond_A": 2.429, "bader_charge_e": 1.45}, "N": {"coordination": 3.4, "bond_A": 1.991, "bader_charge_e": -1.69}}}, "r²SCAN": {"a_A": 4.743}, "PBEsol": {"a_A": 4.731}, "LDA": {"a_A": 4.684}, "gap_eV": {"r²SCAN+rVV10": 1.59, "r²SCAN": 1.6, "PBEsol": 1.19, "LDA": 1.3, "HSE06": 2.4}}}, "r²SCAN+rVV10_structure_of_the_wurtzite_start's_end": {"cell_A": [[10.114, 0.0, 0.0], [0.0, 11.679, 0.0], [0.0, 0.0, 10.803]], "fractional_positions": {"Ga": "0.9994 0.0099 0.9934; 0.1697 0.2442 0.0068; 0.9986 0.1512 0.2442; 0.9944 0.0068 0.5022; 0.1520 0.2535 0.4945; 0.9940 0.1737 0.7456; 0.1546 0.4226 0.6797; 0.9812 0.6727 0.2621; 0.1572 0.9274 0.2584; 0.9812 0.5032 0.5039; 0.9900 0.6684 0.7387; 0.1534 0.9127 0.7493; 0.3305 0.1599 0.2582; 0.5102 0.4072 0.2625; 0.5099 0.2526 0.4944; 0.3326 0.4979 0.0357; 0.5058 0.7315 0.9999; 0.5162 0.9207 0.2662; 0.5208 0.7521 0.5021; 0.5154 0.8976 0.7465; 0.8366 0.2489 0.9849; 0.6739 0.1579 0.2614; 0.6767 0.9984 0.5046; 0.8347 0.2454 0.5013; 0.6708 0.1686 0.7348; 0.8347 0.4140 0.7420; 0.6610 0.4924 0.9997; 0.8342 0.9206 0.2641; 0.6788 0.4992 0.5039; 0.8288 0.7572 0.5121; 0.6731 0.6614 0.7404; 0.8425 0.9307 0.7424", "Sr": "0.1598 0.3959 0.2450; 0.3410 0.9867 0.9988; 0.3435 0.0059 0.4956; 0.3207 0.1571 0.7404; 0.5064 0.4153 0.7577; 0.3312 0.6903 0.7694; 0.6640 0.0137 0.9920; 0.8135 0.7622 0.9755", "Hf": "0.9980 0.4961 0.9911; 0.1453 0.7498 0.0198; 0.1522 0.7526 0.4893; 0.5049 0.2579 0.0169; 0.3407 0.6771 0.2382; 0.3355 0.5010 0.4847; 0.8283 0.4080 0.2459; 0.6732 0.6653 0.2555", "N": "0.9932 0.9931 0.1850; 0.1649 0.2006 0.1792; 0.9940 0.1672 0.4296; 0.1475 0.4277 0.4677; 0.0068 0.0131 0.6825; 0.1310 0.2634 0.6709; 0.0063 0.1761 0.9325; 0.1726 0.4145 0.9996; 0.9654 0.5206 0.1801; 0.1478 0.7525 0.2153; 0.9795 0.6615 0.4428; 0.1334 0.9148 0.4334; 0.9899 0.5057 0.6891; 0.1274 0.7616 0.6714; 0.0182 0.6536 0.9198; 0.1369 0.9010 0.9355; 0.3402 0.9907 0.2361; 0.5088 0.2430 0.2110; 0.3265 0.2147 0.4288; 0.5214 0.4188 0.4439; 0.3341 0.9486 0.7181; 0.5192 0.2313 0.6634; 0.3397 0.1919 0.9570; 0.4888 0.4245 0.9872; 0.3614 0.5064 0.2269; 0.5164 0.7586 0.1914; 0.3405 0.6792 0.4366; 0.5392 0.9012 0.4389; 0.3149 0.5032 0.6667; 0.5333 0.7468 0.6724; 0.3237 0.6663 0.0154; 0.5223 0.8689 0.9210; 0.6742 0.0004 0.2154; 0.8370 0.2404 0.1774; 0.6755 0.1651 0.4399; 0.8349 0.4111 0.4366; 0.6732 0.0010 0.6885; 0.8344 0.2522 0.6831; 0.6671 0.2081 0.9143; 0.8260 0.4142 0.9338; 0.6643 0.4936 0.1901; 0.8314 0.7597 0.2097; 0.6779 0.6617 0.4432; 0.8387 0.9183 0.4497; 0.7008 0.5102 0.6757; 0.8326 0.7569 0.6974; 0.6324 0.6327 0.9200; 0.8564 0.9486 0.9128"}}, "run_times": ["one phase's search with PET-MAD, and its r²SCAN+rVV10 relaxations in our DFT code, 6 runs (96 atoms): 216 to 730 s each on 8 vCPUs (AMD EPYC 9755, Intel Xeon, Intel Xeon 6975P-C).", "r²SCAN+rVV10 single points in our DFT code, with a search for lower electronic states and Bader charges (96 atoms): 721 s on 8 vCPUs (Intel Xeon 6975P-C).", "the phases, bands and saddle relaxed again in r²SCAN, in our DFT code, with steps from PET-MAD (96 atoms): 66 s on 8 vCPUs (AMD EPYC 9755).", "r²SCAN single points in our DFT code, with a search for lower electronic states (96 atoms): 109 s on 8 vCPUs (AMD EPYC 9755).", "the phases, bands and saddle relaxed again in PBEsol, in our DFT code, with steps from PET-MAD (96 atoms): 37 s on 8 vCPUs (AMD EPYC 9755).", "PBEsol single points in our DFT code, with a search for lower electronic states (96 atoms): 23 s on 8 vCPUs (AMD EPYC 9755).", "the phases, bands and saddle relaxed again in LDA, in our DFT code, with steps from PET-MAD (96 atoms): 48 s on 8 vCPUs (AMD EPYC 9755).", "LDA single points in our DFT code, with a search for lower electronic states (96 atoms): 27 s on 8 vCPUs (AMD EPYC 9755).", "HSE06 single points in our DFT code, with a search for lower electronic states (96 atoms): 14 s on one H100."]}